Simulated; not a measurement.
{"formula": "La2CuSnSe5", "space_group": "Cmc2_1", "property": "Mössbauer parameters", "of": {"nucleus": "119Sn"}, "method": {"name": "r²SCAN+rVV10", "program": "dft", "known_error": "In our tests its isomer shifts missed 27 measured ones by 0.12 mm/s on average, and its splittings were typically a quarter off, and too large for tin(II)."}, "notes": ["The parameters are for atoms at rest. Velocities are for the γ ray of 23.87 keV. The splitting has the sign of eQVzz, for the excited level's tabulated quadrupole moment Q of −132 mb (Stone, IAEA, INDC(NDS)-0833, 2021).", "The isomer shift is against CaSnO₃ or SnO₂, from the density at the nucleus by a straight line that is fitted to the measured shifts of 27 sites. How well it ranks similar crystals hasn't been tested.", "Spin–orbit coupling is left out, which can move the gradients at and beside Sn. In our tests it moved some heavy elements' by next to nothing, and Bi's in Bi₂Se₃ by over half."], "structure": {"cell": {"a": 4.11, "b": 17.538, "c": 12.261}, "sites": [["La", "4a", 0, 0.1155, 0], ["La", "4a", 0, 0.1179, 0.3804], ["Cu", "4a", 0, 0.4956, 0.7013], ["Sn", "4a", 0, 0.1882, 0.6851], ["Se", "4a", 0, 0.0385, 0.6244], ["Se", "4a", 0, 0.2923, 0.0254], ["Se", "4a", 0, 0.297, 0.35], ["Se", "4a", 0, 0.3533, 0.6873], ["Se", "4a", 0, 0.4934, 0.3963]], "relaxed_in": "r²SCAN+rVV10", "starting_structure": "a calculated one from the Alexandria database"}, "values": {"sites": {"Sn": {"isomer_shift_mm_per_s": 2.96, "quadrupole_splitting_mm_per_s": 0.15, "Vzz_1e21_V_per_m2": -1.81, "asymmetry": 0.46, "Vzz_axis": "at 25° to its shortest bond (to Se)"}}}, "ground_state": {"method": "r²SCAN+rVV10", "program": "dft", "energy_above_hull_meV_per_atom": 60, "magnetic_order": "none"}, "notes_on_the_results": {"notes": ["By Löwdin's projections, Sn's valence shell holds 1.66 s and 1.86 p electrons, of which the p orbital along the axis of Vzz holds 0.62 electrons, and the two across it 0.62 each on average. These counts move charge from anions to cations, so they compare only between sites with like neighbours, and to about 0.03 electron. In our tests an imbalance of under 0.2 electron followed the gradient poorly. In a few test crystals an s electron was worth about +3.6 mm/s of shift, and a p electron −0.4."]}, "run_times": {"this_property": ["r²SCAN+rVV10 single point with electric field gradients, 2 runs (18 atoms): 53 s (192 k-points) and 2.2 min (540 k-points) on 16 vCPUs (Intel Xeon).", "r²SCAN+rVV10 single point (18 atoms, 192 k-points): 46 s on 16 vCPUs (AMD EPYC).", "Together these used 62 vCPU-minutes."]}}